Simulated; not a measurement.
{"formula": "Mn4OF8", "space_group": "Cc", "property": "altermagnetism and spin splitting", "method": {"name": "r²SCAN+U (U = 1.7 eV on Mn)", "program": "dft", "known_error": "Its classing of a given order agreed with a second analysis for all 137 antiferromagnets in our tests, so it is as sure as the calculated order and structure."}, "notes": ["The remaining notes are on the crystal's structure and ground state.", "In our tests on five chlorides and bromides, the gap in r²SCAN with a U was up to 1.5 eV too narrow. We have tested no fluoride, whose gap may be several eV too narrow.", "r²SCAN+U can choose the wrong magnetic order, or give one to a crystal that really has none."], "caution": "The crystal's structure or ground state is in some doubt; see the notes after the results.", "structure": {"cell": {"a": 9.86, "b": 5.072, "c": 14.268, "beta": 94.32}, "sites": [["Mn", "4a", 0, 0.0162, 0], ["Mn", "4a", 0.0099, 0.0137, 0.3009], ["Mn", "4a", 0.1867, 0.421, 0.4186], ["Mn", "4a", 0.1858, 0.4699, 0.6548], ["O", "4a", 0.0002, 0.2313, 0.4055], ["F", "4a", 0.0325, 0.2244, 0.7041], ["F", "4a", 0.0362, 0.3132, 0.0762], ["F", "4a", 0.1604, 0.1597, 0.5504], ["F", "4a", 0.1402, 0.1927, 0.8832], ["F", "4a", 0.161, 0.2815, 0.2694], ["F", "4a", 0.3098, 0.4231, 0.0421], ["F", "4a", 0.3539, 0.3422, 0.7358], ["F", "4a", 0.3824, 0.287, 0.4053]], "relaxed_in": "r²SCAN+U (U = 1.7 eV on Mn)", "starting_structure": "a calculated one from the Materials Project"}, "values": {"is_altermagnet": false, "largest_spin_moment_within_a_sphere_μB": 4.18, "best_other_order_less_best_altermagnet_meV_per_magnetic_atom": -3.9}, "ground_state": {"method": "r²SCAN+U", "program": "dft", "energy_above_hull_meV_per_atom": 82, "magnetic_order": "antiferromagnetic"}, "notes_on_the_results": {"notes": ["In the calculated order, spins are parallel out to 3.16 Å, and opposed in all of the Mn1–Mn3 pairs at 3.23 Å and in none of the Mn3–Mn4 pairs at 3.38 Å. An element's sites are numbered as they come in the structure. The real crystal's pattern can be another.", "It isn't an altermagnet, since a translation takes one spin's atoms to the other's, which makes the two spins' bands the same at every k-point. Of the orders that were searched, the best altermagnet lies 3.9 meV per Mn higher. That compares the best order of each sort on the structure and k-points of the search's rougher runs, and so leaves out what each gains by relaxing.", "The remaining notes are on the crystal's structure and ground state.", "The crystal's relaxation moved far from the starting structure."]}}